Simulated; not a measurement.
{"step": "SiH4* → SiH3* + H*", "face": "C49-TiSi₂(021)", "about": "Part of a network of reactions for the thermal atomic layer deposition of TiSi2 on itself. The slab was cut from the crystal at rev-vdW-DF2's lattice (a = 3.537, b = 13.585, c = 3.572 Å), and is 8.6 Å thick, with its lowest 56% of atoms held and Si outermost. In rev-vdW-DF2 it had the lowest surface energy, by only 0.1%, of 34 endings of 9 low-index faces that aren't polar, each in its smallest cell, at chemical potentials midway between those of the film's equilibria with its two neighbouring solids. In rev-vdW-DF2's tests of this slab with Cl, CO and an adatom, a finer k-mesh than the energies' moved an energy of adsorption by up to 0.010 eV (0.7%), a wider cell (where the site was the same) by 0.01 eV (0.8%), and more held layers by 0.04 eV (3.3%), where the percentages are of those energies' mean size. By rev-vdW-DF2's static energies this ending would take up more Si even at the film's Si-poor limit, so a lone fragment here binds to a face that would probably be partly covered. The solid TiSi2 of a cycle's reactions is the usual form, against which this one's static energy is -0.015 eV an atom in rev-vdW-DF2. The film is taken to be this form of the crystal, though it may grow in another, or be amorphous.", "method": "Plane-wave PAW DFT in our DFT code. rev-vdW-DF2 made the structures and vibrations, from starts that learned potentials proposed, and r²SCAN+rVV10, optB88-vdW and RPBE are single points on those structures. optB88-vdW is close kin to rev-vdW-DF2, so their agreement shows little, and RPBE has no dispersion, so it binds large fragments too weakly. A star marks what is adsorbed. Each fragment is alone in its cell on a clean face, where a film that grows is crowded and rough. Energies are electronic, with no zero-point energy unless they say so. The slab is Ti30Si60, with its lowest 50 atoms held, in a cell of 1.36 nm² by 25 Å, with a dipole correction. Its k-mesh is 2×2 shifted for structures and 3×3 for energies, which are extrapolated from a Gaussian smearing of 0.2 eV. Each energy had a search for lower electronic states. rev-vdW-DF2's also tested for a magnet, and the other methods have spin only where it found one. Wavenumbers are with the slab held still, so by the reduced mass the stretch of a bond to one of its atoms is too low, by up to about half where that atom is much the lighter. Reactants and products are each at their lowest found, and apart, from runs that aren't among those timed here. For a metal complex that any cycle doses, a whole silane, H2, O2, O3 and N2O, that is only among the forms in which it lands from the gas. Free molecules and solids were relaxed in rev-vdW-DF2 too, in cells and meshes of their own, and each method has one cutoff for them and the slab. Atoms count as bonded within 1.22 times the sum of their covalent radii plus 0.1 Å, and hollows of different stacking aren't told apart.", "search": "The learned potential PET-MAD began 18 scans and 40 guesses with the bonds half made, and refined the lowest, which it also tried at 24 other places. Another learned potential climbed from 32 copies of the lowest tops. DFT tried 4 of the lowest paths, and a lower one may exist. Moves between sites and conformers are taken to be faster than the step. One calculator jumped between all these structures, which is the likely cause of any warning on its trajectory's energy.", "known_errors": ["Against 15 barriers of small molecules on Ru, Rh, Ir and NiAl, derived from measurements (three are those of functionals that match molecular beams, one of them RPBE), the mean absolute error was 0.41 eV (46% of the mean size) in rev-vdW-DF2, 0.50 (55%) in r²SCAN+rVV10, 0.35 (39%) in optB88-vdW and 0.16 (18%) in RPBE. On average rev-vdW-DF2 put the 7 from the gas 0.56 eV (77%) too low, the 5 splittings on the surface 0.29 eV (31%) too low and the 3 recombinations 0.28 eV (22%) too high. In rev-vdW-DF2, 29 differences between them of over 0.2 eV (0.87 on average) were 58% off, and 86% had the right sign. So rev-vdW-DF2 missed our pass mark (0.2 eV and 25%, with differences under 50% off and 85% right in sign). RPBE met it. Trends between faces are barely tested. No measured case had a halogen, a precursor or a large ligand, or was on Mo or a silicide.", "A random 162 steps were searched again on PET-MAD alone, about three times as hard and from another seed. In rev-vdW-DF2 its top was over 0.1 eV lower (about 14% of a typical barrier) in 24, and that much higher in 11. Only 10 of the lower ones were converged saddles that lead to the products, and those were at most 0.5 eV lower.", "As a test of the program alone, VASP made r²SCAN+rVV10 single points on the same structures for 1099 steps of smaller fragments without spin. Its barriers differed from our DFT code's by a mean 0.004 eV (0.6% of their mean size), and by at most 0.03."], "outcome": "The top is a saddle that was converged on DFT's forces, with a negative curvature along its mode. DFT relaxations from its two sides gave the structures before and after it. Those could stop at 0.05 eV/Å, so either may be a shelf and no true minimum.", "top_above_the_reactants_eV": {"rev-vdW-DF2": 0.08, "r²SCAN+rVV10": 0.06, "optB88-vdW": 0.15, "RPBE": 0.13, "range": "0.09 eV, 86% of their mean size (0.09 eV without RPBE)"}, "top_above_the_free_molecule_eV": {"rev-vdW-DF2": -0.14, "r²SCAN+rVV10": -0.16, "optB88-vdW": -0.06, "RPBE": 0.45, "range": "0.61 eV, 301% of their mean size (0.10 eV without RPBE)", "signs": "differ, but only by RPBE's"}, "reaction_energy_eV": {"rev-vdW-DF2": -1.15, "r²SCAN+rVV10": -1.35, "optB88-vdW": -1.08, "RPBE": -1.04, "range": "0.31 eV, 27% of their mean size (0.27 eV without RPBE)", "signs": "agree"}, "rates": {"about": "By transition-state theory, at kT/h over the highest in free energy of the top and the two sides, with no tunnelling, diffusion or count of equivalent paths. Where two fragments meet, a constant is per site, and is to be multiplied by both coverages. The adsorbate's atoms vibrate harmonically on a rigid slab, with imaginary modes and those under 50 cm⁻¹ raised to that, which understates the entropy of what is loosely bound.", "°C": [200, 300, 400], "forward": {"rev-vdW-DF2_zero_point_change_to_the_top_eV": -0.07, "rev-vdW-DF2_prefactor_over_the_top_at_300_°C_per_s": "1.6e+12", "log10_rate_constant_per_s": {"rev-vdW-DF2": [12.1, 12.1, 12.1], "r²SCAN+rVV10": [12.3, 12.3, 12.3], "optB88-vdW": [11.3, 11.5, 11.6], "RPBE": [11.5, 11.7, 11.8], "range": [1.0, 0.8, 0.7], "range_without_RPBE": [1.0, 0.8, 0.7]}}, "backward": {"rev-vdW-DF2_zero_point_change_to_the_top_eV": -0.05, "rev-vdW-DF2_prefactor_over_the_top_at_300_°C_per_s": "1.4e+13", "log10_rate_constant_per_s": {"rev-vdW-DF2": [0.5, 2.7, 4.3], "r²SCAN+rVV10": [-1.3, 1.3, 3.1], "optB88-vdW": [0.5, 2.8, 4.4], "RPBE": [1.2, 3.3, 4.8], "range": [2.5, 2.0, 1.7], "range_without_RPBE": [1.8, 1.5, 1.3]}}, "from_the_gas": {"about": "Of an ideal gas that is trapped at every collision, and then either leaves or takes this step, on 15 sites a nm².", "collisions_per_site_and_s_at_10_Pa": [14000.0, 13000.0, 12000.0], "log10_chance_per_collision": {"rev-vdW-DF2": [-1.1, -1.3, -1.4], "r²SCAN+rVV10": [-0.9, -1.1, -1.3], "optB88-vdW": [-1.9, -1.9, -1.9], "RPBE": [-7.3, -6.4, -5.7], "range": [6.4, 5.3, 4.4], "range_without_RPBE": [1.0, 0.8, 0.6]}}}, "in_rev-vdW-DF2": {"apart": {"SiH4*": "H to 1 Ti", "H*": "H to 1 Si", "SiH3*": "Si to 1 Si and 1 Ti; H to 1 Ti"}, "along_the_path": {"before": {"eV_against_the_top_on_the_structures_mesh": -0.09, "parting_Si1–H3_Å": 1.54, "bonded": "Si to 1 Ti; H to 1 Ti"}, "top": {"eV_against_the_top_on_the_structures_mesh": 0.0, "parting_Si1–H3_Å": 1.8, "bonded": "Si to 1 Si and 1 Ti; H to 1 Si and 1 Ti"}, "after": {"eV_against_the_top_on_the_structures_mesh": -0.81, "parting_Si1–H3_Å": 2.95, "bonded": "Si to 1 Si and 1 Ti; H to 1 Si and 1 Ti; H to 1 Ti"}}, "at_the_top": {"bonds_to_the_slab_Å": {"Si1–Si(s)": [2.77], "Si1–Ti(s)": [2.82], "H3–Ti(s)": [1.84], "H3–Si(s)": [1.87]}, "own_bonds_Å": {"Si1–H2": 1.5, "Si1–H3": 1.8, "Si1–H4": 1.5, "Si1–H5": 1.51}, "bader_charge_e": -0.38, "bader_charges_e": {"Si1": 2.05, "H2": -0.65, "H3": -0.52, "H4": -0.64, "H5": -0.63}, "work_function_eV": {"clean": 4.95, "with_it": 4.96}, "d_band_centre_of_the_bonded_atoms_when_clean_eV": 1.01, "largest_move_of_a_slab_atom_Å": 0.16, "wavenumbers_cm-1": "162i 86 120 239 281 453 606 657 840 885 922 1420 2036 2076 2112", "structure_Å": "Si1 0.00 0.00 1.68; H2 -1.38 0.17 2.25; H3 -0.05 1.44 0.61; H4 0.48 -1.40 1.93; H5 0.90 0.87 2.53; Ti(s) 0.38 0.70 -1.02; Si(s) -1.32 -1.25 -0.42; Si(s) 0.23 3.20 0.03"}}, "notes": ["SiH4* is taken as it lands from the gas, with no full bond from its Si to the slab. A form with one may be much lower, and may be the one in which it lands on another face.", "In RPBE the reactant lies above the free molecule at this structure, so that method's rates here mean little."], "run_times": ["a search for a fragment's poses with the learned potential PET-MAD (95 atoms): 227 s on 16 vCPUs (Intel Xeon).", "a search for a step's saddles with the learned potential PET-MAD (95 atoms): 2,132 s on 16 vCPUs (AMD EPYC).", "rev-vdW-DF2 search for a saddle and its ends in our DFT code, with the learned potential PET-MAD choosing the steps, 2 runs (95 atoms): 969 to 2,376 s each on 16 vCPUs (Intel Xeon).", "rev-vdW-DF2 relaxation of a slab in our DFT code (90 atoms): 52 s on 16 vCPUs (Intel Xeon).", "rev-vdW-DF2 single point on a slab in our DFT code, with a search for lower electronic states, 3 runs (90 to 95 atoms): 31 to 283 s each on 16 vCPUs (AMD EPYC, Intel Xeon).", "r²SCAN+rVV10 single point on a slab in our DFT code, with a search for lower electronic states, 2 runs (90 to 95 atoms): 119 to 226 s each on 16 vCPUs (AMD EPYC, Intel Xeon).", "optB88-vdW single point on a slab in our DFT code, with a search for lower electronic states, 2 runs (90 to 95 atoms): 33 to 84 s each on 16 vCPUs (AMD EPYC, Intel Xeon).", "RPBE single point on a slab in our DFT code, with a search for lower electronic states, 2 runs (90 to 95 atoms): 44 to 48 s each on 16 vCPUs (AMD EPYC, Intel Xeon).", "searches for saddles and their ends with a learned potential, and not DFT (95 atoms): 21 s on one shared H100.", "rev-vdW-DF2 force constants of an adsorbate by finite differences in our DFT code (95 atoms): 713 s on 16 vCPUs (Intel Xeon)."]}